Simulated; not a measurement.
{"defect": "interstitial H", "place": "0.5 Å into the amorphous HfO₂ from interface 2, monolayer MoS₂ over amorphous HfO₂", "stack": "amorphous HfO₂ on monolayer MoS₂", "series": ["interstitial H in a stack of amorphous HfO₂ on monolayer MoS₂, by its depth at interface 2, monolayer MoS₂ over amorphous HfO₂"], "model": "The clean cell has 198 atoms and is 12.7 × 11.0 Å in the plane. It repeats 6 Å of monolayer MoS₂ and 13 Å of amorphous HfO₂, with no vacuum. The periodic stack alternates unstrained monolayer MoS₂ with amorphous HfO₂, whose outermost O atoms are 11 Å apart, across van der Waals gaps. One S atom has a weak bond of 2.9 Å to an exposed Hf. The oxide's faces have 2.9 hydroxyl groups per nm². The oxide was melted and quenched alone, between flat walls, on the learned potential NEP89, and then annealed on the learned potential PET-MAD, while a restraint kept the film from polarising along the normal. This one was chosen from 8 that r²SCAN+rVV10 relaxed, by their energies, gaps, built-in fields and odd coordinations. r²SCAN+rVV10 aged it by keeping whichever of 252 local disturbances lowered it without ordering the glass further, and relaxed its atoms and its period. It is one model of many possible local structures.", "method": "Plane-wave PAW DFT in our DFT code, with waves that fade out about a cutoff of 510 eV and end at 561, the one k-point (¼, ¼, ¼) and 0.01 eV of Gaussian smearing. The meta-GGA r²SCAN and the screened hybrid HSE06 each relaxed all the atoms, at a fixed lattice. In this stack r²SCAN has rVV10 and HSE06 has D3(BJ), and the others have no dispersion. In the model that corrects for periodic images, the sheet has its bulk crystal's permittivities over one layer's spacing, and a further 0.6 Å of vacuum, with smoothed edges, parts it from the insulator on each side. That width was fitted to the far atoms' potentials in 58 charged states of such stacks with glasses, and in five with h-BN. The learned potential PET-MAD, which knows no charge, relaxed 74 starts near this site and proposed 15 forms. Rough neutral single points, and then the relaxed states' orbitals, suggested which charges could be stable with the Fermi level between about -0.9 and 3.7 eV on HSE06's scale below. No charge past ±4 was tried, nor past ±2 in a cell that differs from the clean one only by an O atom or an added H. r²SCAN relaxed the likeliest forms, and some that were built by rule, with the charge +1, 0 or −1. In each charge that it held, it also relaxed any new form among the lowest two that another learned potential found from those forms and 32 or more distortions. That search had two rounds, whose starts and forms are counted together, repeats included. The second had more and other distortions, and handed up to twice as many forms to r²SCAN. HSE06 relaxed the lowest of them and further starts, with the charge +1, 0 or −1. Each charge's lowest state was then solved again, in every functional, with a free spin and a search for lower electronic states. A charge counts only if it stays at the defect. Its periodic images are removed by this study's own solution of Komsa and Pasquarello's model, with a Gaussian charge and a fitted dipole between layers of calculated permittivity, lined up at the far atoms. As a check, HSE06 relaxed each state again in a cell of twice the area, without that search. A layer's band edges are calculated apart, in the same functional on a k-mesh, and lined up by the potential at its inner atoms. They are the bulk material's, and lack a thin layer's confinement, though a monolayer's are those of the lone sheet. A crystal's have r²SCAN's shift from spin–orbit coupling, which nothing else has, and a glass's lie in the tails of its bands. No energy has vibrations or temperature.", "known_errors": "Against 10 measured levels of dangling bonds at Si and SiC under SiO₂, HSE06 was 0.58 eV off on average (28% of the gap). That failed our check, as it did no better between like cases than predicting no change. On Si its +1/0 levels were on average 0.31 eV too low (28%), and its 0/−1 levels 0.13 eV too high (12%). On SiC those of a C adatom over a second-layer C, which may not be the measured centre, were 2.01 eV too high (62%). Against 46 measured levels of main-group defects in bulk crystals, placed in the middle of such stacks' channels, HSE06 gave a value for 43, and was 0.13 eV off on average (7% of the gap). That missed our marks, but beat predicting no change between like cases. Against 24 measured levels of transition metals placed likewise, HSE06 was 0.18 eV off on average (13% of the gap). That passed our check. Against 9 measured levels in insulators, which are less surely assigned, HSE06 gave a value for 7, and was 0.54 eV off on average (8% of the insulator's calculated gap), mostly too low. That missed our marks, but beat predicting no change between like cases. Against 36 measured valence offsets at insulators, HSE06 was 0.73 eV off on average (36% of their size), mostly too low. That missed our marks, but beat predicting no change between like cases. HSE06's isotropic hyperfine couplings were a median of 22% from 9 measured ones. That missed our marks, but beat predicting no change between like cases. A 4×4 k-mesh moved r²SCAN's formation energies of seven defects by up to 0.03 eV (about 1%) in a stack on Si that is 12 Å wide, and a Si vacancy's by 0.18 eV (about 5%) in one of 11 Å. The search for forms had one round unless the method says two, and it can miss a lower one, above all in a glass. After one round, a harder search put some charge over 0.1 eV lower in r²SCAN in 18 of 70 random defects, by 0.55 eV on average (19% of those formation energies) and up to 1.3. After two, a third round did so in 8 of 50 others, by 0.47 eV on average (23% of those formation energies) and up to 1.0. A state with fewer than two unpaired electrons had our DFT code's light search for lower electronic states, and its standard one lowered none of 180 such states. In 139 defects, VASP's r²SCAN levels on the same structures differed by 0.02 eV on average (0.8% of the first layer's HSE06 gap).", "notes": ["The defect may have further levels in its own layer's wider gap, since a charge whose orbital lies in the bands of monolayer MoS₂ can't be kept on it here.", "At a level outside the gap of monolayer MoS₂, one of the two charges would in time give its carrier to those bands. It stays at the defect here, since this thin cell's gap is wider or its own atoms hold it."], "conventions": "Edges, levels and orbitals count from each functional's own valence edge of monolayer MoS₂, where that layer comes nearest to the defect. A formation energy has the Fermi level there, and exchanges atoms with H₂ molecules. Atoms keep their numbers in the clean stack. The near atoms' places count from the defect's centre, with z across the layers. Each is at its periodic image nearest that, so a bond may cross the cell's edge. An IAO charge is an atom's charge in our DFT code's intrinsic atomic orbitals. A distortion leaves out any shift of the whole sheet against the film.", "band_edges_eV": {"HSE06": {"monolayer MoS₂": {"valence": 0.0, "conduction": 2.12}, "amorphous HfO₂": {"valence": -0.91, "conduction": 4.64}}, "HISS": {"monolayer MoS₂": {"valence": 0.0, "conduction": 2.14}, "amorphous HfO₂": {"valence": -1.33, "conduction": 5.03}}, "TASK": {"monolayer MoS₂": {"valence": 0.0, "conduction": 1.76}, "amorphous HfO₂": {"valence": -0.41, "conduction": 4.9}}, "r²SCAN": {"monolayer MoS₂": {"valence": 0.0, "conduction": 1.73}, "amorphous HfO₂": {"valence": -0.5, "conduction": 3.91}}}, "lowest held charges as the Fermi level rises through the gap of monolayer MoS₂": {"HSE06": ["+1"], "HISS": ["+1"], "TASK": ["+1"], "r²SCAN": ["+1"]}, "charge_transition_levels": [{"charges": "+1/−1", "eV": {"HSE06": 3.13, "HISS": 3.34, "TASK": 2.92, "r²SCAN": 2.63}, "against monolayer MoS₂": {"over the conduction edge": ["HSE06", "HISS", "TASK", "r²SCAN"]}, "in_HSE06": {"both_charges_can_be_the_lowest": true, "note": "The two charges differ in their bonds, so the distortion and any relaxation energy include that rebonding, which may have a barrier.", "from the edges of monolayer MoS₂, eV": {"over_valence": 3.13, "under_conduction": -1.01}, "from the edges of amorphous HfO₂, eV": {"over_valence": 4.04, "under_conduction": 1.51}, "eV in a cell of twice the area": 3.17}}], "charge_states": [{"charge": "+1", "formation_energy_eV": {"HSE06": -2.87, "HISS": -2.99, "r²SCAN": -2.27}, "in_HSE06": {"net_spin_moment_mu_B": 0, "atoms": [{"atom": "H199", "bonds_angstrom": {"O136": 0.961}, "iao_charge": 0.36}, {"atom": "Hf49", "bonds_angstrom": {"O131": 2.027, "O152": 2.058, "O115": 2.093, "O96": 2.103, "O109": 2.18, "O134": 2.191}, "iao_charge": 1.58, "iao_charge_in_the_clean_stack": 1.61}, {"atom": "O189", "bonds_angstrom": {"H196": 0.957, "Hf81": 2.141, "Hf82": 2.171}, "bond_angles_degrees": [97.3, 121.0, 125.0], "iao_charge": -0.79, "iao_charge_in_the_clean_stack": -0.79}, {"atom": "Hf82", "bonds_angstrom": {"O146": 2.003, "O103": 2.009, "O142": 2.065, "O131": 2.119, "O189": 2.171, "O125": 2.198}, "iao_charge": 1.53, "iao_charge_in_the_clean_stack": 1.57}, {"atom": "O136", "bonds_angstrom": {"H199": 0.961, "Hf76": 2.093, "Hf81": 2.261}, "bond_angles_degrees": [108.1, 121.7, 130.1], "iao_charge": -0.77, "iao_charge_in_the_clean_stack": -0.84}], "new_bonds_angstrom": {"O136–H199": 0.96}, "broken_bonds_angstrom": {"Hf49–O189": 3.4, "Hf82–O136": 3.15}, "largest_move_of_a_host_atom_angstrom": {"within 5 Å": 0.69, "beyond": 0.18}, "included_correction_for_periodic_images_eV": 0.04, "near_atoms_angstrom": {"H199": [0.0, 0.0, 0.0], "O136": [0.12, -0.5, -0.81], "O189": [-2.26, 0.13, -0.56], "S16": [0.33, 1.11, 2.04], "Hf76": [1.86, -0.87, -1.92], "Hf81": [-1.63, -1.38, -1.94], "S44": [-1.25, -1.66, 2.05], "O146": [0.14, 2.54, -1.71], "H196": [-3.07, 0.11, -0.06], "Hf82": [-1.74, 1.85, -1.79], "S14": [1.92, -1.66, 2.04], "O147": [0.16, -1.86, -2.77], "O142": [-1.69, 0.26, -3.1], "O135": [2.47, 1.13, -2.49], "S47": [-2.86, 1.14, 2.09], "Mo48": [-1.25, 0.18, 3.57], "O140": [2.55, -2.66, -1.32], "O125": [-2.17, 3.84, -0.98], "O131": [-3.86, 1.94, -1.8], "O96": [-3.94, -1.42, -2.52], "O103": [-1.77, 3.11, -3.35], "Hf49": [-4.92, 0.44, -2.65], "O109": [-6.27, 0.9, -1.0], "O134": [-4.7, -0.19, -4.74], "O152": [6.06, -0.69, -2.81], "O115": [-6.21, 1.88, -3.45]}}, "change of HSE06's formation energy in a cell of twice the area, eV": -0.04, "higher_forms_without_the_electronic_search": {"r²SCAN": [{"eV_higher": 1.07, "net_spin_moment_mu_B": 0, "new_bonds_angstrom": {"Hf76–H199": 2.18, "O147–H199": 1.02}}, {"eV_higher": 1.13, "net_spin_moment_mu_B": 0, "new_bonds_angstrom": {"Hf49–O142": 2.56, "Hf66–H199": 2.14, "O135–H199": 1.05}, "broken_bonds_angstrom": {"Hf87–O135": 2.93}}]}}, {"charge": "−1", "formation_energy_eV": {"HSE06": 3.4, "HISS": 3.68, "r²SCAN": 2.99}, "in_HSE06": {"net_spin_moment_mu_B": 0, "atoms": [{"atom": "H199", "bonds_angstrom": {"Hf76": 1.947}, "iao_charge": -0.4}], "new_bonds_angstrom": {"Hf76–H199": 1.95}, "largest_move_of_a_host_atom_angstrom": {"within 5 Å": 0.22, "beyond": 0.26}, "localised_orbitals": [{"eV": 0.82, "spin": "both", "filling": 1.0, "share_on_the_near_atoms": 0.78, "largest_shares": {"H199": 0.51}}], "included_correction_for_periodic_images_eV": 0.06, "near_atoms_angstrom": {"O136": [-0.49, 0.06, -1.22], "H199": [1.79, -0.13, 0.11], "S16": [0.51, 1.0, 2.01], "Hf76": [1.55, -0.7, -1.73], "S44": [-1.08, -1.76, 2.01], "Hf81": [-1.82, -1.32, -2.01], "Hf82": [-1.7, 1.74, -1.79], "O146": [0.13, 2.66, -1.73], "O147": [0.02, -1.92, -2.6], "O189": [-3.12, 0.05, -0.91], "H196": [-3.26, -0.01, 0.04], "S14": [2.09, -1.75, 2.03], "S47": [-2.68, 1.02, 2.04], "O135": [2.42, 1.21, -2.47], "Mo48": [-1.08, 0.08, 3.54], "O140": [2.41, -2.56, -1.28], "O142": [-2.09, 0.27, -3.27]}}, "change of HSE06's formation energy in a cell of twice the area, eV": 0.03, "higher_forms_without_the_electronic_search": {"r²SCAN": [{"eV_higher": 0.53, "net_spin_moment_mu_B": 0, "new_bonds_angstrom": {"Hf49–O142": 2.06, "Hf80–H199": 1.96, "Hf81–H199": 2.06}, "broken_bonds_angstrom": {"Hf49–O134": 2.92, "Hf61–O175": 3.13, "Hf76–O136": 3.16, "Hf80–O142": 3.37, "Hf82–O189": 3.22}}, {"eV_higher": 0.62, "net_spin_moment_mu_B": 0, "new_bonds_angstrom": {"Hf49–O142": 2.17, "Hf76–H199": 2.45, "Hf80–H199": 1.88, "Hf81–H199": 2.06}, "broken_bonds_angstrom": {"Hf80–O142": 3.0}}, {"eV_higher": 0.69, "net_spin_moment_mu_B": 0, "new_bonds_angstrom": {"Hf50–O115": 2.44, "Hf50–H199": 2.02, "Hf54–O118": 2.77, "Hf55–H199": 2.23, "Hf58–O159": 2.55, "Hf86–O106": 1.99, "Hf87–H199": 1.88, "Hf92–O145": 2.41, "Hf93–O130": 2.41}, "broken_bonds_angstrom": {"Hf50–O151": 3.11, "Hf87–O106": 3.35, "Hf92–O174": 3.06}}, {"eV_higher": 0.98, "net_spin_moment_mu_B": 0, "new_bonds_angstrom": {"Hf49–O142": 2.17, "Hf64–H199": 1.99, "Hf80–O147": 2.38, "Hf82–H199": 1.82}, "broken_bonds_angstrom": {"Hf80–O142": 2.99, "Hf82–O189": 2.96}}, {"eV_higher": 1.14, "net_spin_moment_mu_B": 0, "new_bonds_angstrom": {"Hf76–H199": 2.1, "Hf80–O147": 2.43, "Hf82–H199": 1.9}, "broken_bonds_angstrom": {"Hf82–O125": 3.2}}]}}], "charges_tried_and_not_held": {"HSE06": {"0": "an electron lay in the stack's own empty states, wholly or in part"}}, "agreement_of_the_functionals": {"formation_energies_of_one_sign": "2 of 2"}, "run_times": ["r²SCAN relaxation in our DFT code, 25 runs (198 to 199 atoms): 98 to 1,073 s each on 16 vCPUs (AMD EPYC, AMD EPYC 9755, Intel Xeon).", "search of the defect's forms with the learned potential PET-MAD, 2 runs (199 atoms): 602 to 674 s each on 16 vCPUs (AMD EPYC).", "r²SCAN single point with a search for lower states in our DFT code, 6 runs (198 to 199 atoms): 418 to 844 s each on 16 vCPUs (AMD EPYC, Intel Xeon, Intel Xeon 6975P-C).", "r²SCAN rough single points on the proposed forms in our DFT code, 4 runs (199 atoms): 103 to 207 s each on 16 vCPUs (AMD EPYC, Intel Xeon).", "relaxations with a learned potential, and not DFT, 6 runs (199 atoms): 9 to 19 s each on one shared H100.", "HSE06 relaxation in our DFT code, 6 runs (198 to 199 atoms): 648 to 5,273 s each on 16 vCPUs (AMD EPYC, AMD EPYC 9755, Intel Xeon).", "HSE06 single point with a search for lower states in our DFT code (198 atoms): 58 s on one H200.", "HSE06 relaxation in our DFT code, 3 runs (199 to 397 atoms): 55 to 63 s each on one H100.", "HSE06 single point with a search for lower states in our DFT code, 2 runs (199 atoms): 57 to 58 s each on one H100.", "HISS single point with a search for lower states in our DFT code, 3 runs (198 to 199 atoms): 82 to 92 s each on one H100.", "TASK single point with a search for lower states in our DFT code, 2 runs (199 atoms): 25 to 27 s each on one H100.", "TASK single point with a search for lower states in our DFT code (198 atoms): 451 s on 16 vCPUs (AMD EPYC).", "r²SCAN relaxation in our DFT code (198 atoms): 15 s on one H100.", "HSE06 relaxation in our DFT code (396 atoms): 50 s on one H200."]}